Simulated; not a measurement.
{"formula": "IrIn4S", "space_group": "Imma", "property": "plasma frequency and Fermi velocity", "method": {"name": "r²SCAN", "program": "The DFT code and BoltzTraP2 26.3.1", "known_error": "In our tests on 28 metals, its plasma frequencies missed the measured ones by 13% in the median and were mostly too high, most of all in the magnets Fe and FeSn, at 1.7 and 2.6 times the measured."}, "notes": ["BoltzTraP2 interpolated the bands from 308 irreducible k-points. The sums over the Fermi surface are at 300 K, without spin–orbit coupling. The plasma frequency is Drude's, unscreened. All electrons are taken to have one mean free path λ, which isn't calculated. Correlations that make electrons heavier are left out."], "values": {"plasma_frequency_eV": 3.35, "rms_fermi_velocity_1e5_m_per_s": 5.85, "resistivity_times_mean_free_path_1e-16_ohm_m2": 27.1, "lowest_plasma_frequency_eV": 3.31, "highest_plasma_frequency_eV": 3.41, "resistivity_times_mean_free_path_along_best_axis_1e-16_ohm_m2": 25.6, "resistivity_times_mean_free_path_along_worst_axis_1e-16_ohm_m2": 28.8}, "structure": {"cell": {"a": 6.584, "b": 12.634, "c": 6.677}, "sites": [["Ir", "4a", 0, 0, 0], ["In", "8g", 0.25, 0.1046, 0.25], ["In", "8g", 0.25, 0.6322, 0.25], ["S", "4e", 0, 0.25, 0.4132]], "relaxed_in": "r²SCAN", "starting_structure": "a calculated one from the Alexandria database"}, "ground_state": {"method": "r²SCAN", "program": "dft", "energy_above_hull_meV_per_atom": 99, "magnetic_order": "none"}, "notes_on_the_results": {"notes": ["The plasma frequency is 3.41 eV along c, 3.34 along a and 3.31 along b, with a root mean square of 3.35. On their own k-mesh, these sums have 0.29 states per eV and atom at the Fermi level.", "The resistivity times λ is 25.6 × 10⁻¹⁶ Ω m² along b, 27.2 along c and 28.8 along a, with a harmonic mean of 27.1."]}, "run_times": {"this_property": ["r²SCAN single point with band energies, 5 runs (12 atoms, 180 k-points): from 11 s (bands at 129 k-points) to 29 s (bands at 320 k-points) on 16 vCPUs, summing to 91 s.", "BoltzTraP2, band interpolation and Boltzmann transport, 3 runs (12 atoms, 4 bands): from 5 s (48 irreducible k-points) to 6 s (129 irreducible k-points) on 4 vCPUs (AMD EPYC), summing to 16 s.", "Together these used 25 vCPU-minutes."]}}